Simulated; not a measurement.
{"formula": "Ag2CdZnF8", "space_group": "P-1", "property": "relaxed structure and formation energy", "method": {"name": "r²SCAN", "program": "dft", "known_error": "On oxides and halides in our tests, it missed measured formation enthalpies by 0.07 eV per atom and volumes by 1% on average. Its competing phases and elements may have used any of our builds. Put on one zero, their energies agreed within 0.13 meV per atom in nine of ten, but about one magnetic run in fifty ended in another state."}, "notes": ["The hull is built from a list of measured and predicted phases of these elements, in the same method. Most of those were relaxed by a learned potential and then loosely by DFT, which in a few left the potential's cell as it was.", "In our tests the cohesive energies of 22 transition metals missed by 0.4 eV per atom on average, and a compound carries its elements' errors in proportion.", "A label such as F1 counts that element's sites, in the structure's order.", "The formation energy is relative to fcc Ag, hcp Cd, hcp Zn and F₂ molecules.", "Our list of phases has no other structure of this formula, so none was compared.", "Its gap is called direct or indirect in the zone of the magnetic cell, which is twice as large as the crystal's primitive cell and folds its bands.", "r²SCAN can choose the wrong magnetic order, or give one to a crystal that really has none."], "caution": "Some of these results are doubtful; see the notes after them.", "values": {"formation_energy_eV_per_atom": -1.892, "energy_above_hull_meV_per_atom": 45, "cohesive_energy_eV_per_atom": 3.17, "band_gap_eV": 0.98, "gap_is_direct": false, "least_direct_gap_eV": 1.05, "density_g_per_cm3": 5.36, "volume_Å3_per_atom": 14.08, "magnetic_order": "antiferromagnetic", "kind_of_order_is_decided_in_this_method": true, "net_moment_μB_per_formula_unit": 0.0, "dimensions_of_bonding": 3, "is_polar": false, "nearest_neighbours_Å": {"Zn–F": 1.97, "Ag–F": 2.08, "Cd–F": 2.17}, "neighbours": {"Ag": "6 F (4 at 2.08 to 2.13 and 2 at 2.48 to 2.52 Å) [AgF₆ octahedron, uneven bonds, angles 76 to 101°]", "Cd": "6 F (2 at 2.17 and 4 at 2.28 Å) [CdF₆ octahedron, angles 70 to 110°]", "Zn": "6 F (2 at 1.97 and 4 at 2.07 Å) [ZnF₆ octahedron, angles 79 to 101°]", "F1 and F2": "1 Zn at 2.07 Å, 1 Ag at 2.13 Å and 1 Cd at 2.28 Å", "F3": "1 Zn at 1.97 Å and 2 Ag at 2.08 and 2.52 Å", "F4": "2 Ag at 2.09 and 2.48 Å and 1 Cd at 2.17 Å"}, "shortest_distances_of_other_pairs_Å": {"Ag–Ag": 3.32, "Cd–Zn": 3.46, "Ag–Zn": 3.74, "Ag–Cd": 3.86}, "lowest_mixture_of_other_formulas": [{"formula": "AgCdF4", "space_group": "I4/mcm", "share_of_atoms": 0.5, "formation_energy_eV_per_atom": -1.915, "structure_is_by_analogy": true}, {"formula": "AgF2", "space_group": "Pbca", "share_of_atoms": 0.25, "formation_energy_eV_per_atom": -1.328, "structure_is_from": "the Materials Project"}, {"formula": "ZnF2", "space_group": "P4_2/mnm", "share_of_atoms": 0.25, "formation_energy_eV_per_atom": -2.591, "structure_is_from": "the Materials Project"}], "energy_above_that_mixture_meV_per_atom": 45}, "structure": {"cell": {"a": 4.943, "b": 4.964, "c": 6.919, "alpha": 85.93, "beta": 86.79, "gamma": 87.9}, "sites": [["Ag", "2i", 0.4907, 0.4905, 0.2611], ["Cd", "1a", 0, 0, 0], ["Zn", "1b", 0, 0, 0.5], ["F", "2i", 0.1779, 0.7974, 0.7345], ["F", "2i", 0.1809, 0.8003, 0.272], ["F", "2i", 0.2896, 0.2638, 0.4854], ["F", "2i", 0.3188, 0.2915, 0.9741]], "relaxed_in": "r²SCAN", "before_relaxation": {"source": "a calculated one from the Alexandria database", "space_group": "P-1", "cell": {"a": 4.979, "b": 5.123, "c": 7.056, "alpha": 85.68, "beta": 86.74, "gamma": 88.01}, "sites": [["Ag", "2i", 0.4908, 0.4915, 0.2603], ["Cd", "1a", 0, 0, 0], ["Zn", "1b", 0, 0, 0.5], ["F", "2i", 0.1879, 0.8089, 0.7342], ["F", "2i", 0.1911, 0.8116, 0.2707], ["F", "2i", 0.2792, 0.2754, 0.4851], ["F", "2i", 0.3083, 0.3017, 0.9754]]}}, "notes_on_the_results": {"notes": ["DFT reaches this structure both by itself and after a learned potential has taken the relaxation's first steps. No distortion of lower symmetry was looked for, except any that an order of spins or orbitals brings, so the crystal may be unstable against one.", "Through its 6 F, Ag shares edges with 2 Ag, and corners with 4 Cd and 4 Zn. Through its 6 F, Cd shares edges with 2 Zn, and corners with 8 Ag. Through its 6 F, Zn shares edges with 2 Cd, and corners with 8 Ag.", "Without a U, the gap in r²SCAN of a compound with moments on an open d shell can be several times too narrow."]}, "run_times": {"relaxation_and_ground_state": ["The learned potential PET-MAD, first guess at the structure, which DFT may not use (12 atoms): 15 s on 4 vCPUs (AMD EPYC).", "r²SCAN single point, 9 runs (12 atoms): from 18 s (72 k-points, light settings) to 47 s (72 k-points, spin-polarised, light settings) on 4 vCPUs (Intel Xeon), summing to 4.7 min.", "r²SCAN single point, 19 runs (spin-polarised): from 8 s (24 atoms, 36 k-points, light settings) to 32 s (24 atoms, 120 k-points) on 16 vCPUs (Intel Xeon), summing to 4.8 min.", "r²SCAN relaxation, 4 runs (spin-polarised): from 13 s (12 atoms, 60 k-points, 5 steps) to 35 s (12 atoms, 108 k-points, 10 steps) on 16 vCPUs (Intel Xeon), summing to 1.7 min.", "r²SCAN single point with band energies, 3 runs (24 atoms, 120 k-points, spin-polarised): from 49 s (bands at 45 k-points) to 88 s (bands at 215 k-points) on 16 vCPUs (Intel Xeon), summing to 3.2 min.", "Together these used 2.9 vCPU-hours."]}}